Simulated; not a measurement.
{"material": "P4/nmm LaOCl(001) on P6₃/mmc Ti(10-10)", "what": "A dielectric film's permittivity, and the inverse capacitance of its ideal interface, calculated in r²SCAN+rVV10", "check_against_measurements": "The interface capacitance from this method failed its check against measurements, so it is only an ideal, abrupt interface's and shouldn't be taken for a real device's. On six measured capacitors it did worse than guessing, being about 60 m²/F too low for two of amorphous Al₂O₃, for which sapphire stood in, and from 7 too low to 9 too high for the others. The permittivities were far better than guessing, but also missed the bars that were set beforehand: the static one through a few crystals with soft modes, and the electronic one narrowly.", "cell": {"method": "Both lattices are from r²SCAN+rVV10 in VASP, and the electrode is strained to fit the film. This is the pair's smallest fit, whose faces needn't be those that would grow. The learned potential PET-MAD, with D3's dispersion, relaxed 32 placings and chose the endings and how the two lie. r²SCAN+rVV10 in our DFT code then relaxed the stack to 0.01 eV/Å, within any symmetry that it nearly had, and with the electrode's last 3 Å held where that potential left it. The DFT runs have no spin. It wasn't searched for unstable modes, and nothing tests whether the two would react.", "film": {"bulk_lattice_lengths_A": [4.099, 4.099, 6.889], "atoms": 150, "thickness_between_outer_atoms_A": 32.9, "plane_at_the_interface_before_relaxing": "5 Cl"}, "electrode": {"bulk_lattice_lengths_A": [2.93, 2.93, 4.638], "atoms": 48, "thickness_between_outer_atoms_A": 8.1, "plane_at_the_interface_before_relaxing": "6 Ti", "strain_in_the_plane": "+4.2% and −1.1%"}, "shortest_distance_across": "2.53 Å, from the electrode's Ti to the film's Cl"}, "definitions": "The permittivity is along the film's normal. For a film of thickness t, 1/C per area is t/(ε ε₀) plus this one interface's inverse capacitance, and a capacitor's other interface adds its own. t counts from where the film would begin if all its atoms had the density of its middle, and each Å by which that plane is moved into the film adds 11.29/ε m²/F. A negative value only means that the film acts thinner than t. The added oxide thickness is the same quantity in Å of SiO₂. The electrode's imperfect screening is included. A small part of that, the Fermi level's rise within its bands, was worked out from its levels outside the program. Here t counts from 0.98 Å above the electrode's highest atom. Our DFT code's own output counts t from the input's dielectric_boundary, midway between the two sides, and lacks that small part, so it prints another value.", "with_relaxed_ions": {"method": "r²SCAN+rVV10, on 5×2 k-points with 0.15 eV of Gaussian smearing. A charged sheet over the film draws in 3×10¹² holes per cm², and the values come from a straight line through the potential's change in the film. The ions relax in its field, at 0 K, with the film free along its normal and in shear but clamped in its plane. Constant forces cancel those that the first relaxation left. Electrons were tried first, with frozen ions, and gave no value.", "program": "Our DFT code (PAW, 500 eV)", "known_error": "The permittivity was a median of 4% from measurements at room temperature, on 39 crystals, but four of the five measured above 30 came out 18 to 110% too high. The inverse capacitance failed its check, and in trials on about 40 stacks a thicker film, a tighter relaxation or an electrode's finer k-mesh moved it by up to 0.8 m²/F, but for one that then fell into another structure.", "errors_from_the_lines_bend_and_any_leak_alone": {"permittivity": 0.03, "inverse_capacitance_m2_per_F": 0.06}, "static_permittivity": 10.5, "inverse_interface_capacitance_m2_per_F": -1.1, "added_oxide_thickness_A": -0.4}, "with_frozen_ions": {"method": "r²SCAN+rVV10, on 5×2 k-points with 0.15 eV of Gaussian smearing. A charged sheet over the film draws in 3×10¹² holes per cm², and the values come from a straight line through the potential's change in the film. The ions are frozen. Electrons were tried first, with frozen ions, and gave no value.", "program": "Our DFT code (PAW, 500 eV)", "known_error": "The permittivity was 5% too high on average, against 36 measured crystals. This inverse capacitance wasn't compared with measurements. A k-mesh twice as fine moved it by up to 0.3 m²/F on ten electrodes. VASP repeated it within 0.5 on five of the six stacks that had a value in both codes.", "errors_from_the_lines_bend_and_any_leak_alone": {"permittivity": 0.004, "inverse_capacitance_m2_per_F": 0.05}, "electronic_permittivity": 3.95, "inverse_interface_capacitance_m2_per_F": -3.3, "added_oxide_thickness_A": -1.1}, "bulk_crystal": {"method": "The dielectric response of the film's bulk crystal in r²SCAN+rVV10, along the film's normal, at 0 K and in a fixed cell", "program": "our DFT code", "known_error": "Against measurements, the electronic value was 5% too high on average (41 crystals). The static one was a median of 5% off (43), but up to 60% too high where a mode is soft, and over three times too high in rutile.", "pressure_at_this_lattice_GPa": 0.2, "static_permittivity": 10.5, "electronic_permittivity": 3.95}, "structure": {"about": "As relaxed above. The first 150 atoms are the film's.", "cell_in_the_plane_A": [[4.099, 4.099], [-12.297, 8.198]], "symbols": "Cl La O O La Cl Cl La O O La Cl Cl La O O La Cl Cl La O O La Cl Cl La O O La Cl Cl La O O La Cl Cl La O O La Cl Cl La O O La Cl Cl La O O La Cl Cl La O O La Cl Cl La O O La Cl Cl La O O La Cl Cl La O O La Cl Cl La O O La Cl Cl La O O La Cl Cl La O O La Cl Cl La O O La Cl Cl La O O La Cl Cl La O O La Cl Cl La O O La Cl Cl La O O La Cl Cl La O O La Cl Cl La O O La Cl Cl La O O La Cl Cl La O O La Cl Ti Ti Ti Ti Ti Ti Ti Ti Ti Ti Ti Ti Ti Ti Ti Ti Ti Ti Ti Ti Ti Ti Ti Ti Ti Ti Ti Ti Ti Ti Ti Ti Ti Ti Ti Ti Ti Ti Ti Ti Ti Ti Ti Ti Ti Ti Ti Ti", "positions_A": "-6.15 8.20 48.76; -8.20 10.25 47.36; -8.20 8.20 46.15; -6.15 10.25 46.15; -6.15 8.20 44.94; -8.20 10.25 43.61; -6.15 8.20 41.79; -8.20 10.25 40.46; -8.20 8.20 39.25; -6.15 10.25 39.25; -6.15 8.20 38.03; -8.20 10.25 36.70; -6.15 8.20 34.89; -8.20 10.25 33.56; -8.20 8.20 32.34; -6.15 10.25 32.34; -6.15 8.20 31.13; -8.20 10.25 29.80; -6.15 8.20 27.99; -8.20 10.25 26.65; -8.20 8.20 25.44; -6.15 10.25 25.44; -6.14 8.20 24.23; -8.20 10.26 22.91; -6.13 8.19 21.11; -8.22 10.27 19.81; -8.20 8.20 18.62; -6.15 10.25 18.62; -6.19 8.24 17.39; -8.19 10.24 15.99; -2.05 4.10 48.76; -4.10 6.15 47.36; -4.10 4.10 46.15; -2.05 6.15 46.15; -2.05 4.10 44.94; -4.10 6.15 43.61; -2.05 4.10 41.79; -4.10 6.15 40.46; -4.10 4.10 39.25; -2.05 6.15 39.25; -2.05 4.10 38.03; -4.10 6.15 36.70; -2.05 4.10 34.89; -4.10 6.15 33.56; -4.10 4.10 32.34; -2.05 6.15 32.34; -2.05 4.10 31.13; -4.10 6.15 29.80; -2.05 4.10 27.99; -4.10 6.15 26.65; -4.10 4.10 25.43; -2.05 6.15 25.43; -2.05 4.10 24.21; -4.09 6.14 22.89; -2.05 4.10 21.02; -4.10 6.15 19.73; -4.12 4.12 18.46; -2.07 6.17 18.46; -2.05 4.10 17.31; -4.45 6.50 15.82; -6.15 4.10 48.76; -8.20 6.15 47.36; -4.10 8.20 46.15; -6.15 6.15 46.15; -6.15 4.10 44.94; -8.20 6.15 43.61; -2.05 8.20 41.79; -8.20 6.15 40.46; -4.10 8.20 39.25; -6.15 6.15 39.25; -2.05 8.20 38.03; -8.20 6.15 36.70; -2.05 8.20 34.89; -8.20 6.15 33.56; -4.10 8.20 32.34; -6.15 6.15 32.34; -2.05 8.20 31.13; -8.20 6.15 29.80; -2.05 8.20 27.99; -8.20 6.15 26.65; -4.10 8.20 25.44; -6.14 6.15 25.44; -2.04 8.20 24.22; -8.19 6.14 22.91; -2.03 8.18 21.07; -8.18 6.13 19.81; -4.09 8.21 18.55; -6.16 6.15 18.55; -6.18 4.14 17.25; -8.21 6.16 15.99; -10.25 8.20 48.76; 0.00 2.05 47.36; -12.30 8.20 46.15; -10.25 10.25 46.15; -10.25 8.20 44.94; 0.00 2.05 43.61; -10.25 8.20 41.79; 0.00 2.05 40.46; 0.00 0.00 39.25; -10.25 10.25 39.25; -10.25 8.20 38.03; 0.00 2.05 36.70; -10.25 8.20 34.89; 0.00 2.05 33.56; 0.00 0.00 32.34; -10.25 10.25 32.34; -10.25 8.20 31.13; 0.00 2.05 29.80; -10.25 8.20 27.99; 0.00 2.06 26.65; 0.00 0.01 25.44; -10.25 10.25 25.44; -10.25 8.20 24.23; -0.01 2.06 22.89; -10.26 8.21 21.11; 0.00 2.05 19.73; 4.10 4.09 18.55; 2.06 2.06 18.55; -10.21 8.16 17.39; 0.35 1.70 15.82; 2.05 4.10 48.76; 0.00 6.15 47.36; 0.00 4.10 46.15; -2.05 2.05 46.15; 2.05 4.10 44.94; 0.00 6.15 43.61; 2.05 4.10 41.79; 0.00 6.15 40.46; 0.00 4.10 39.25; -2.05 2.05 39.25; 2.05 4.10 38.03; 0.00 6.15 36.70; 2.05 4.10 34.89; 0.00 6.15 33.56; 0.00 4.10 32.34; -2.05 2.05 32.34; 2.05 4.10 31.13; 0.00 6.15 29.80; 2.05 4.10 27.99; 0.00 6.15 26.65; 0.00 4.10 25.43; -2.05 2.05 25.43; 2.05 4.11 24.22; 0.00 6.15 22.87; 2.03 4.12 21.07; 0.00 6.15 19.67; 0.02 4.08 18.46; -2.03 2.03 18.46; 2.09 4.07 17.25; 0.00 6.15 16.00; -4.78 4.78 6.00; -5.46 7.52 6.78; -1.71 7.86 8.34; -6.49 6.50 9.21; -4.79 4.79 10.87; -5.40 7.46 11.76; -1.71 7.86 13.23; -6.45 6.45 14.11; -1.37 1.37 6.00; -2.05 4.10 6.78; 1.71 4.44 8.34; -3.07 3.08 9.16; -1.36 1.36 10.87; -2.05 4.10 11.63; 1.72 4.44 13.23; -3.03 3.12 13.98; -6.15 10.25 6.00; -10.93 8.88 6.78; -7.17 9.23 8.34; -7.85 11.95 9.22; -6.15 10.25 10.93; -10.99 8.94 11.76; -7.12 9.18 13.45; -7.90 11.99 14.11; -2.73 6.83 6.00; -7.51 5.47 6.78; -3.76 5.81 8.34; -4.45 8.55 9.22; -2.73 6.84 10.87; -7.56 5.52 11.74; -3.68 5.73 13.53; -4.40 8.51 14.11; 0.68 3.42 6.00; 0.00 6.15 6.78; -0.34 2.39 8.34; -1.02 5.13 9.16; 0.69 3.42 10.87; 0.00 6.15 11.62; -0.42 2.47 13.53; -1.07 5.08 13.98; -8.20 8.20 6.00; -8.88 10.93 6.78; -9.22 7.18 8.34; -9.90 9.90 9.21; -8.20 8.20 10.93; -8.83 10.88 11.74; -9.27 7.23 13.45; -9.94 9.95 14.11"}, "run_times": ["structure search with the learned potential PET-MAD and D3 (198 atoms): 280 s on 16 vCPUs (AMD EPYC).", "r²SCAN+rVV10 relaxation of the stack in our DFT code, with no result: 312 s on 16 vCPUs (AMD EPYC).", "r²SCAN+rVV10 relaxation of the stack in our DFT code (198 atoms): 911 s on 32 vCPUs (AMD EPYC).", "r²SCAN+rVV10 gating of the stack with frozen ions in our DFT code, 2 runs (198 atoms): 782 to 794 s each on 32 vCPUs (AMD EPYC).", "r²SCAN+rVV10 gating of the stack with relaxed ions in our DFT code (198 atoms): 3,278 s on 60 vCPUs (Intel Xeon).", "r²SCAN+rVV10 dielectric response of the bulk crystal in our DFT code (6 atoms): 34 s on 16 vCPUs (AMD EPYC)."]}